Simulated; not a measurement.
{"formula": "Co4NiRh2Pt2", "space_group": "C2/m", "property": "orbital make-up of the electronic states", "method": {"name": "r²SCAN, with Löwdin's projections of the states", "program": "our DFT code", "known_error": "In our tests on 61 crystals, our DFT code and VASP agreed within 0.05 eV on a centre and 1 point on a share nine times in ten, but another choice of orbitals often changes a share by 10 to 60% of itself, and typically moves a centre by 0.1 eV, or by 0.3 for an early metal's d and 0.7 for a metal's p."}, "notes": ["Our DFT code projects the states on free atoms' orbitals, made orthogonal by Löwdin's method, and our own script averages over energy, so counts and shares are approximate.", "A shell's centre is the mean energy of the middle 80% of its filled states, over all its element's atoms, and its marks are the means around their 10% and 90% points. Its count includes its share of the bonds, so a formally empty shell has one too.", "Energies are from the Fermi level, and states are counted down to −12 eV. A shell may have gaps between its marks, so its centre is a mean and needn't be a level. Weight in a distant band can pull a mark far out, and the centre too.", "Densities of states are of both spins, and are converged to about 5%, except beside narrow peaks and in dips. Those at the Fermi level are averaged over about 0.1 eV, so beside a steep edge they take in its tail.", "The rest of the states lies in shells that aren't named, such as most elements' outer s, or in no orbital, as between the atoms. Most metals' empty p shells aren't projected on, so their neighbours' counts and shares take in part of that weight.", "These states are calculated without spin–orbit coupling, which would split Pt 5d.", "The remaining notes are on the crystal's structure and ground state.", "r²SCAN puts the magnetic metals Cr, Fe and Co too low in energy beside many of their compounds, so one that has been made can seem unstable, most of all where that element is among its competing phases.", "The magnetic orders were compared without spin–orbit coupling, which is strong on Rh, and can change which is lowest.", "r²SCAN can give a metal moments that are too large, or that the real one lacks, and can choose the wrong order."], "values": {"filled_shells": {"Co 3d": {"electrons_per_atom": 7.6, "centre_eV": -2.97, "lower_mark_eV": -5.1, "upper_mark_eV": -0.8}, "Ni 3d": {"electrons_per_atom": 8.8, "centre_eV": -2.12, "lower_mark_eV": -4.4, "upper_mark_eV": -0.7}, "Rh 4d": {"electrons_per_atom": 8.3, "centre_eV": -3.06, "lower_mark_eV": -5.6, "upper_mark_eV": -0.8}, "Pt 5d": {"electrons_per_atom": 9.0, "centre_eV": -3.82, "lower_mark_eV": -6.0, "upper_mark_eV": -1.1}}, "states_at_the_fermi_level_per_eV_per_atom": 0.74, "mean_states_per_eV_per_atom_in_ranges_from_the_fermi_level": {"−1.5 to 0 eV": 1.29, "−0.3 to 0 eV": 0.74, "0 to 0.3 eV": 0.85, "0 to 1.5 eV": 0.99}, "shares_at_the_fermi_level_percent": {"Co 3d": 52, "Rh 4d": 17, "Pt 5d": 11, "Ni 3d": 8, "the rest": 11}, "states_at_the_fermi_level_per_eV_per_atom_of_its_element": {"Co 3d": 0.87, "Ni 3d": 0.54, "Rh 4d": 0.57, "Pt 5d": 0.37}}, "structure": {"cell": {"a": 11.194, "b": 3.663, "c": 5.902, "beta": 108.39}, "sites": [["Co", "4i", 0.2234, 0, 0.3452], ["Co", "4i", 0.4416, 0, 0.6619], ["Ni", "2a", 0, 0, 0], ["Rh", "4i", 0.1114, 0, 0.654], ["Pt", "4i", 0.3404, 0, 0.9923]], "relaxed_in": "r²SCAN", "starting_structure": "a calculated one from the Alexandria database"}, "ground_state": {"method": "r²SCAN", "program": "our DFT code", "energy_above_hull_meV_per_atom": 47, "magnetic_order": "ferromagnetic"}, "notes_on_the_results": {"notes": ["Within 1.5 eV of the Fermi level the density of states, per eV and atom and averaged over about 0.1 eV, is highest (1.85) at −1.20 eV. Within 1.5 eV of the Fermi level it is lowest (0.39) at the upper end of that range."]}, "run_times": {"this_property": ["Our DFT code, r²SCAN single point with density of states (9 atoms, 700 k-points, 4,332-point k-mesh for the density of states, spin-polarised): 2.6 min on 16 vCPUs (AMD EPYC)."]}}